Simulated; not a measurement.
{"formula": "Si", "crystal": "Si", "space_group": "Fd-3m", "property": "how much a point defect lowers the lattice thermal conductivity", "of": {"defect": "Ge on Si's site", "site": "8a (0.125, 0.125, 0.125)", "charge": 0, "unpaired_electrons": 0, "guest's_distance_from_that_site_in_r²SCAN_Å": 0.0, "masses_amu": {"Ge": 72.6, "Si": 28.1}, "1e20_per_cm3_as_percent_of_the_atoms": 0.2}, "series": ["Defects on Si's site in Si, at a charge of 0, as scatterers of heat", "Ge on Si's site in Si, at each charge, as a scatterer of heat", "Ge on Si's site in different crystals, at a charge of 0, as a scatterer of heat"], "method": {"programs": "VASP 6.6.1 for the forces, phono3py 4.13 for three-phonon scattering and the Boltzmann equation, FourPhonon 1.3 for four-phonon scattering, and our own scripts for the sum over the three lowest branches, isotope scattering (by Tamura's formula), relaxations, force constants and T-matrix", "steps": ["The defect's spin and starting structure were taken from a separate search of ours in VASP, among several structures. By that search's energies in r²SCAN, set against HSE06's band edges, this is its stable charge for Fermi levels from 0 to 1.14 eV above the valence-band top, in a gap of 1.14 eV.", "It was relaxed in r²SCAN in supercells of 64 and 216 sites, and from r²SCAN's structure in HSE06 and in PBEsol in 64, each at that method's own lattice constants. Since one k-point can distort a defect in the small supercell, r²SCAN relaxed it there with 4 symmetric ones, and the force that one alone then leaves was taken out of the other two methods' relaxations. Its distances and stretching constants are given for the large supercell in r²SCAN, and for the small one in the other two.", "In each of those, force constants were calculated for the guest and its first neighbours, and for any far-moved or spin-bearing atoms and their neighbours, by moves of ±0.02 Å, with symmetry used for equivalent atoms. In r²SCAN's small supercell that was done for the nearest 17 atoms, out to about the second neighbours, and every method takes the outer ones' part from there. HSE06 and PBEsol take the change from the small supercell to the large one from r²SCAN. Further out, to about 11 Å, the change in the force constants comes from the defect's strain and the pure crystal's third-order constants.", "Each phonon's rate of scattering is the T-matrix's, which holds to all orders for one defect in an endless crystal (after Mingo and others, 2010). It's averaged over the defect's orientations, multiplied by the concentration, and added to the phonon's other rates. A rate that is given for a frequency is a weighted mean over the phonons within about 12% of it, each scaled to it as the fourth power (or within about 20% and as the square, for the pure crystal's). So near a sharp resonance it can be far from the rate at that very frequency. Mass and bonds interfere, so their separate parts don't add up to the whole. A resonance here is a frequency at which one scattering channel's phase shift rises through an odd multiple of π/2, where that channel scatters as strongly as it can. It may be sharp or very broad, and is counted only if the shift goes on by at least 0.1π before it falls back. The shifts are found with the crystal's spectrum smoothed over about 0.2% of its highest frequency, so a resonance that needs a sharper feature of that spectrum, such as a flat band's edge, isn't counted. In 200 tests on coarser grids of frequencies and wavevectors, 96% gave the same result within 3%. In the others the lowest resonance moved by up to 60%, or was found on only one grid.", "The pure crystal was relaxed in each method, at 0 K and with no thermal expansion. HSE06's was relaxed in r²SCAN with the hybrid's change in the forces and stress added, as found in a supercell of 64 atoms.", "Its harmonic force constants come from moving each atom by ±0.02 Å, in r²SCAN in a supercell of 216 atoms. HSE06's and PBEsol's are those, plus the method's own difference from r²SCAN in 64 atoms. Each supercell has one k-point, away from Γ, and a cutoff of 420 eV.", "Its third- and fourth-order constants were fitted to the forces in small, randomly shaken supercells, in r²SCAN and in PBEsol. HSE06 has no fit of its own. It takes r²SCAN's, with the third order multiplied by 1.02, the ratio of the two methods' cubic forces in one shaken supercell.", "The conductivity is the lattice's alone, with three-phonon, four-phonon and natural isotope scattering, and is a mean over directions unless one is named. Relaxation times were summed over a mesh of 29,791 wavevectors, except in the three lowest branches, which our own script summed over 6,000 distinct ones that crowd towards Γ. There the three- and four-phonon rates are interpolated, with the three-phonon ones near Γ calculated on meshes two and four times as fine. For longer waves than were calculated, both are taken to fall as the square of the frequency. What the full solution of the Boltzmann equation adds to the relaxation times' result was taken from a mesh of 9,261 wavevectors, and the tunnelling between branches was added."], "known_error": "This method missed our pass mark against measurements at 300 K. For 11 impurities that give few free carriers, r²SCAN's added thermal resistivity is typically off by a factor of 1.6, either way, where the mark was 1.5. The worst three are off by 2.5 to 3, and the conductivity itself typically by 22%. Of 21 pairs of their samples that differ clearly, 15 are in the right order. A twelfth impurity gave no result. The change in the force constants is cut off beyond the nearest atoms, in every method alike. Against r²SCAN's own forces for a frozen sound wave, on ten dopants, that put the bonds' part of the scattering off by about 10% in the middle of the acoustic band, and by a typical factor of 1.5 (2.7 at worst) at the lowest frequencies tested, either way. Against published calculations of 12 defects, r²SCAN's added resistivity is within 40% for nine. For three shallow dopants it's about two to four times smaller than theirs, which we haven't explained."}, "results": {"r²SCAN": {"mean_conductivity_at_300_K_W_per_m_K": {"pure": 159, "1e17 per cm³": 159, "1e18 per cm³": 157, "1e19 per cm³": 143, "1e20 per cm³": 96.6, "1e21 per cm³": 39.8}, "defects_per_cm3_that_lower_it_by": {"a tenth": 1e+19, "half": 1.9e+20}, "with_1e20_defects_per_cm3": {"fall_at_300_K_percent": 39, "added_thermal_resistivity_at_300_K_m_K_per_kW": 4.1, "conductivity_at_300_K_with_part_of_the_scattering_W_per_m_K": {"the change of mass alone": 99.1, "the change of the bonds alone": 157}, "other_conductivities_W_per_m_K": {"at 200 K": {"pure": 285, "with_defects": 147}, "at 400 K": {"pure": 110, "with_defects": 73.7}, "at 600 K": {"pure": 67.1, "with_defects": 50.0}, "with boundaries that limit free paths to 20 nm, at 300 K": {"pure": 17.9, "with_defects": 14.6}, "with boundaries that limit free paths to 100 nm, at 300 K": {"pure": 46.2, "with_defects": 30.6}, "with boundaries that limit free paths to 1000 nm, at 300 K": {"pure": 95.0, "with_defects": 52.6}}, "below_which_half_of_the_heat_is_carried_by_relaxation_times_at_300_K": {"frequency_THz": {"pure": 3.1}, "free_path_nm": {"pure": 370}}, "mean_scattering_rates_of_phonons_at_300_K_per_ns": {"1 THz": {"by_the_defects": 0.074, "by_their_mass_alone": 0.072, "by_their_bonds_alone": 0.0002, "in_the_pure_crystal": 0.95}, "1.5 THz": {"by_the_defects": 0.46, "by_their_mass_alone": 0.43, "by_their_bonds_alone": 0.0012, "in_the_pure_crystal": 2.5}, "2 THz": {"by_the_defects": 2.0, "by_their_mass_alone": 1.8, "by_their_bonds_alone": 0.0051, "in_the_pure_crystal": 5.5}, "3 THz": {"by_the_defects": 51, "by_their_mass_alone": 35, "by_their_bonds_alone": 0.06, "in_the_pure_crystal": 14}, "4 THz": {"by_the_defects": 90, "by_their_mass_alone": 81, "by_their_bonds_alone": 0.86, "in_the_pure_crystal": 41}, "6 THz": {"by_the_defects": 44, "by_their_mass_alone": 39, "by_their_bonds_alone": 1.4, "in_the_pure_crystal": 53}}}, "lowest_resonance": "none up to 8 THz, below which over 90% of the pure crystal's heat is carried", "the_guest's_neighbours": [{"to": "4 Si", "distance_Å": 2.39, "stretching_constant_eV_per_Å2": 7.6}], "Si's_neighbours_in_the_pure_crystal": [{"to": "4 Si", "distance_Å": 2.36, "stretching_constant_eV_per_Å2": 7.8}], "principal_stiffnesses_against_moving_that_atom_alone_eV_per_Å2": {"Ge": [13.2, 13.2, 13.2], "Si in the pure crystal": [13.8, 13.8, 13.8]}}, "HSE06": {"mean_conductivity_at_300_K_W_per_m_K": {"pure": 167, "1e17 per cm³": 167, "1e18 per cm³": 165, "1e19 per cm³": 150, "1e20 per cm³": 102, "1e21 per cm³": 41.9}, "defects_per_cm3_that_lower_it_by": {"a tenth": 9.7e+18, "half": 1.9e+20}, "with_1e20_defects_per_cm3": {"fall_at_300_K_percent": 39, "added_thermal_resistivity_at_300_K_m_K_per_kW": 3.9, "conductivity_at_300_K_with_part_of_the_scattering_W_per_m_K": {"the change of mass alone": 104, "the change of the bonds alone": 166}, "other_conductivities_W_per_m_K": {"at 200 K": {"pure": 302, "with_defects": 155}, "at 400 K": {"pure": 116, "with_defects": 77.4}, "at 600 K": {"pure": 70.9, "with_defects": 52.6}, "with boundaries that limit free paths to 20 nm, at 300 K": {"pure": 18.1, "with_defects": 14.8}, "with boundaries that limit free paths to 100 nm, at 300 K": {"pure": 46.6, "with_defects": 30.9}, "with boundaries that limit free paths to 1000 nm, at 300 K": {"pure": 97.0, "with_defects": 53.5}}, "below_which_half_of_the_heat_is_carried_by_relaxation_times_at_300_K": {"frequency_THz": {"pure": 3.0}, "free_path_nm": {"pure": 440}}, "mean_scattering_rates_of_phonons_at_300_K_per_ns": {"1 THz": {"by_the_defects": 0.072, "by_their_mass_alone": 0.071, "by_their_bonds_alone": 0.00022, "in_the_pure_crystal": 0.88}, "1.5 THz": {"by_the_defects": 0.45, "by_their_mass_alone": 0.43, "by_their_bonds_alone": 0.0013, "in_the_pure_crystal": 2.3}, "2 THz": {"by_the_defects": 2.0, "by_their_mass_alone": 1.8, "by_their_bonds_alone": 0.0052, "in_the_pure_crystal": 5.0}, "3 THz": {"by_the_defects": 53, "by_their_mass_alone": 35, "by_their_bonds_alone": 0.062, "in_the_pure_crystal": 13}, "4 THz": {"by_the_defects": 89, "by_their_mass_alone": 80, "by_their_bonds_alone": 0.93, "in_the_pure_crystal": 39}, "6 THz": {"by_the_defects": 44, "by_their_mass_alone": 38, "by_their_bonds_alone": 1.4, "in_the_pure_crystal": 56}}}, "lowest_resonance": "none up to 7.9 THz, below which over 90% of the pure crystal's heat is carried", "the_guest's_neighbours": [{"to": "4 Si", "distance_Å": 2.39, "stretching_constant_eV_per_Å2": 8.0}], "Si's_neighbours_in_the_pure_crystal": [{"to": "4 Si", "distance_Å": 2.35, "stretching_constant_eV_per_Å2": 8.1}], "principal_stiffnesses_against_moving_that_atom_alone_eV_per_Å2": {"Ge": [13.6, 13.6, 13.6], "Si in the pure crystal": [14.3, 14.3, 14.3]}}, "PBEsol": {"mean_conductivity_at_300_K_W_per_m_K": {"pure": 127, "1e17 per cm³": 127, "1e18 per cm³": 126, "1e19 per cm³": 115, "1e20 per cm³": 81.7, "1e21 per cm³": 36.1}, "defects_per_cm3_that_lower_it_by": {"a tenth": 1.1e+19, "half": 2.4e+20}, "with_1e20_defects_per_cm3": {"fall_at_300_K_percent": 36, "added_thermal_resistivity_at_300_K_m_K_per_kW": 4.4, "conductivity_at_300_K_with_part_of_the_scattering_W_per_m_K": {"the change of mass alone": 83.7, "the change of the bonds alone": 126}, "other_conductivities_W_per_m_K": {"at 200 K": {"pure": 231, "with_defects": 126}, "at 400 K": {"pure": 87.3, "with_defects": 61.1}, "at 600 K": {"pure": 52.9, "with_defects": 40.8}, "with boundaries that limit free paths to 20 nm, at 300 K": {"pure": 15.3, "with_defects": 12.8}, "with boundaries that limit free paths to 100 nm, at 300 K": {"pure": 36.2, "with_defects": 25.4}, "with boundaries that limit free paths to 1000 nm, at 300 K": {"pure": 73.1, "with_defects": 43.4}}, "below_which_half_of_the_heat_is_carried_by_relaxation_times_at_300_K": {"frequency_THz": {"pure": 2.6}, "free_path_nm": {"pure": 540}}, "mean_scattering_rates_of_phonons_at_300_K_per_ns": {"1 THz": {"by_the_defects": 0.093, "by_their_mass_alone": 0.09, "by_their_bonds_alone": 0.00032, "in_the_pure_crystal": 1.1}, "1.5 THz": {"by_the_defects": 0.61, "by_their_mass_alone": 0.57, "by_their_bonds_alone": 0.002, "in_the_pure_crystal": 2.8}, "2 THz": {"by_the_defects": 3.1, "by_their_mass_alone": 2.7, "by_their_bonds_alone": 0.0086, "in_the_pure_crystal": 6.3}, "3 THz": {"by_the_defects": 110, "by_their_mass_alone": 76, "by_their_bonds_alone": 0.28, "in_the_pure_crystal": 21}, "4 THz": {"by_the_defects": 54, "by_their_mass_alone": 51, "by_their_bonds_alone": 2.8, "in_the_pure_crystal": 66}, "6 THz": {"by_the_defects": 38, "by_their_mass_alone": 33, "by_their_bonds_alone": 2.2, "in_the_pure_crystal": 84}}}, "lowest_resonance": "none up to 7 THz, below which over 90% of the pure crystal's heat is carried", "the_guest's_neighbours": [{"to": "4 Si", "distance_Å": 2.39, "stretching_constant_eV_per_Å2": 7.6}], "Si's_neighbours_in_the_pure_crystal": [{"to": "4 Si", "distance_Å": 2.35, "stretching_constant_eV_per_Å2": 7.7}], "principal_stiffnesses_against_moving_that_atom_alone_eV_per_Å2": {"Ge": [12.4, 12.4, 12.4], "Si in the pure crystal": [13.1, 13.1, 13.1]}}}, "agreement": "At 300 K, 1e20 of these defects per cm³ lower the mean conductivity by 39% in r²SCAN, 39% in HSE06 and 36% in PBEsol. So the methods agree closely on the added resistivity, whose largest value is 1.13 times the smallest. Beside that of the Si that it replaces, the guest's mean stiffness is 5% lower in r²SCAN, 5% lower in HSE06 and 5% lower in PBEsol. In every method the change of mass alone scatters more than that of the bonds. None of them has a resonance in the range that was searched.", "structure": {"host": {"cell_in_Å": {"r²SCAN": {"a": 5.44}, "HSE06": {"a": 5.432}, "PBEsol": {"a": 5.436}}, "sites_in_r²SCAN": [["Si", "8a", 0.125, 0.125, 0.125]], "origin_choice": 2, "starting_structure": "a measured one from the Crystallography Open Database"}, "the_guest's_place_in_r²SCAN_as_fractions_of_the_cell": [0.125, 0.125, 0.125], "nearby_atoms_in_r²SCAN_in_Å_from_the_guest_with_x_along_a_and_y_in_the_plane_of_a_and_b": [["Ge", 0.0, 0.0, 0.0], ["Si", 1.38, -1.38, 1.38], ["Si", 1.38, 1.38, -1.38], ["Si", -1.38, 1.38, 1.38], ["Si", -1.38, -1.38, -1.38], ["Si", 0.0, 2.73, 2.73], ["Si", 0.0, -2.73, -2.73], ["Si", -2.73, -2.73, 0.0], ["Si", -2.73, 0.0, 2.73], ["Si", 2.73, 2.73, 0.0], ["Si", 2.73, 0.0, -2.73], ["Si", 0.0, 2.73, -2.73], ["Si", -2.73, 0.0, -2.73], ["Si", -2.73, 2.73, 0.0], ["Si", 0.0, -2.73, 2.73], ["Si", 2.73, -2.73, 0.0], ["Si", 2.73, 0.0, 2.73]]}, "notes": {"on all the methods": ["These values are for this defect alone, spread at random, with no clusters or precipitates. The higher concentrations may be far more than the crystal can dissolve.", "Spin–orbit coupling is left out.", "In r²SCAN, the added resistivity at 1e20 per cm³ changes by 2% without the finest mesh of wavevectors, by relaxation times, and by under 0.1% if the second neighbours' own force constants come from the strain alone.", "The pure crystal's own force constants and scattering rates were calculated once beforehand, in 83 core-hours, which the runs below leave out."]}, "run_times": ["r²SCAN relaxation in VASP, 2 runs (64 to 216 atoms): 249 to 527 s each on 32 vCPUs (AMD EPYC).", "r²SCAN relaxation in VASP (64 atoms): 50 s on 16 vCPUs (AMD EPYC).", "r²SCAN force constants in VASP (64 atoms): 538 s on 16 vCPUs (AMD EPYC).", "the change in the force constants, and the supercell's stability, 4 runs: 2 s each on 4 vCPUs (AMD EPYC, Intel Xeon).", "r²SCAN force constants in VASP, 2 runs (216 atoms): 1,194 to 1,407 s each on 32 vCPUs (AMD EPYC).", "the T-matrix, and the Boltzmann equation in phono3py, 3 runs: 299 to 360 s each on 16 vCPUs (AMD EPYC, Intel Xeon).", "the scattering's phase shifts, for any resonances, 3 runs: 89 to 97 s each on 16 vCPUs (AMD EPYC).", "HSE06 relaxation in VASP (64 atoms): 219 s on 16 vCPUs (AMD EPYC).", "HSE06 force constants in VASP (64 atoms): 976 s on 16 vCPUs (AMD EPYC).", "PBEsol relaxation in VASP (64 atoms): 49 s on 16 vCPUs (AMD EPYC).", "PBEsol force constants in VASP (64 atoms): 166 s on 16 vCPUs (AMD EPYC)."]}